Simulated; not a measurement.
{"formula": "Ca2Pd4SbAs3", "space_group": "P-4m2", "property": "relaxed structure and formation energy", "method": {"name": "r²SCAN", "program": "dft", "known_error": "On compounds other than oxides and halides in our tests, it missed measured formation enthalpies by 0.06 eV per atom and volumes by 1.6% on average. Its competing phases and elements may have used any of our builds. Put on one zero, their energies agreed within 0.13 meV per atom in nine of ten, but about one magnetic run in fifty ended in another state."}, "notes": ["A learned potential took the relaxation's first steps, and DFT finished it. No distortion of lower symmetry was looked for, except any that an order of spins or orbitals brings, so the crystal may be unstable against one.", "The values with spin–orbit coupling rest on a further run, with no atom moved. All the others leave it out.", "The hull is built from a list of measured and predicted phases of these elements, in the same method. Most of those were relaxed by a learned potential and then loosely by DFT, which in a few left the potential's cell as it was.", "In our tests the cohesive energies of 22 transition metals missed by 0.4 eV per atom on average, and a compound carries its elements' errors in proportion.", "The states at the Fermi level are averaged over about 0.1 eV.", "A label such as Pd1 counts that element's sites, in the structure's order.", "Our list of phases has no other structure of this formula, so none was compared."], "values": {"formation_energy_eV_per_atom": -0.754, "energy_above_hull_meV_per_atom": 66, "cohesive_energy_eV_per_atom": 3.93, "band_gap_eV": 0.0, "states_at_fermi_level_per_eV_per_atom": 0.41, "unenhanced_sommerfeld_coefficient_mJ_per_K2_per_mol_of_atoms": 0.97, "density_g_per_cm3": 7.11, "volume_Å3_per_atom": 19.91, "magnetic_order": "none", "formation_energy_with_spin_orbit_eV_per_atom": -0.751, "band_gap_with_spin_orbit_eV": 0.0, "states_at_fermi_level_with_spin_orbit_per_eV_per_atom": 0.41, "dimensions_of_bonding": 3, "is_polar": false, "nearest_neighbours_Å": {"Pd–As": 2.43, "Pd–Sb": 2.64, "Ca–As": 3.25}, "neighbours": {"Ca": "6 As (4 at 3.25 and 2 at 3.57 Å), 8 Pd (4 at 3.28 and 4 at 3.34 Å) and 2 Sb at 3.57 Å [1 more As at 3.83 Å]", "Pd1 and Pd2": "4 As at 2.56 Å, 4 Pd at 3.06 Å and 4 Ca at 3.28 Å [PdAs₄ tetrahedron, angles 107 to 115°]", "Pd3": "3 As (1 at 2.43 and 2 at 2.64 Å) and 2 Sb at 2.64 Å [PdAs₃, flat, with angles of 110 and 125°]", "Sb": "4 Pd at 2.64 Å, 4 As at 3.06 Å and 4 Ca at 3.57 Å", "As1": "4 Pd at 2.64 Å, 4 Sb at 3.06 Å and 4 Ca at 3.57 Å", "As2": "5 Pd (1 at 2.43 and 4 at 2.56 Å) and 4 Ca at 3.25 Å"}, "lowest_mixture_of_other_formulas": [{"formula": "Ca2Pd3As3", "space_group": "Immm", "share_of_atoms": 0.8, "formation_energy_eV_per_atom": -0.917, "structure_is_by_analogy": true}, {"formula": "PdSb", "space_group": "P6_3/mmc", "share_of_atoms": 0.2, "formation_energy_eV_per_atom": -0.429, "structure_is_from": "the Materials Project"}], "energy_above_that_mixture_meV_per_atom": 66}, "structure": {"cell": {"a": 4.334, "c": 10.601}, "sites": [["Ca", "2g", 0, 0.5, 0.2322], ["Pd", "1a", 0, 0, 0], ["Pd", "1b", 0.5, 0.5, 0], ["Pd", "2g", 0, 0.5, 0.6422], ["Sb", "1c", 0.5, 0.5, 0.5], ["As", "1d", 0, 0, 0.5], ["As", "2g", 0, 0.5, 0.871]], "relaxed_in": "r²SCAN", "before_relaxation": {"source": "a calculated one from the Alexandria database", "space_group": "P-4m2", "cell": {"a": 4.325, "c": 10.866}, "sites": [["Ca", "2g", 0, 0.5, 0.2308], ["Pd", "1a", 0, 0, 0], ["Pd", "1b", 0.5, 0.5, 0], ["Pd", "2g", 0, 0.5, 0.6446], ["Sb", "1c", 0.5, 0.5, 0.5], ["As", "1d", 0, 0, 0.5], ["As", "2g", 0, 0.5, 0.87]]}}, "notes_on_the_results": {"notes": ["Through its 6 As, Ca shares faces with 2 Ca, edges with 2 Ca, 9 Pd and 2 Sb, and corners with 8 Ca (Ca–As–Ca 129 to 141°), 10 Pd and 4 Sb. Through their 4 As, Pd1 and Pd2 each share edges with 4 Ca and 4 Pd, and corners with 8 Ca and 8 Pd (Pd–As–Pd 115 to 122°). Through its 3 As, Pd3 shares edges with 5 Ca and 2 Sb, and corners with 2 Ca, 10 Pd (Pd–As–Pd 109 to 122°) and 4 Sb. Through its 4 As, Sb shares edges with 4 Ca, 4 Pd and 4 Sb, and corners with 8 Ca, 8 Pd and 4 Sb (Sb–As–Sb 180°).", "The formation energy is relative to fcc Ca, fcc Pd (ferromagnetic in r²SCAN, unlike the real metal; the moments lower that metal by about 10 meV per Pd atom), rhombohedral Sb and black As (not its usual form).", "No lower state came from starting with parallel or opposed spins."]}, "run_times": {"relaxation_and_ground_state": ["The learned potential PET-MAD, first guess at the structure, which DFT may not use (10 atoms): 18 s on 4 vCPUs (AMD EPYC).", "r²SCAN single point, 9 runs (10 atoms): from 14 s (196 k-points, light settings) to 29 s (432 k-points) on 4 vCPUs (AMD EPYC), summing to 3.2 min.", "r²SCAN single point, 3 runs (20 atoms, spin-polarised, light settings): from 20 s (98 k-points) to 29 s (128 k-points) on 16 vCPUs (AMD EPYC), summing to 73 s.", "r²SCAN relaxation (10 atoms, 196 k-points, 4 steps): 13 s on 16 vCPUs (AMD EPYC).", "r²SCAN single point with band energies (10 atoms, 256 k-points, bands at 115 k-points): 17 s on 16 vCPUs (AMD EPYC).", "r²SCAN single point with density of states (10 atoms, 147 k-points, 1,176-point k-mesh for the density of states): 18 s on 16 vCPUs (AMD EPYC).", "r²SCAN+SOC single point with density of states (10 atoms, 147 k-points, 1,176-point k-mesh for the density of states): 55 s on 16 vCPUs (Intel Xeon).", "Together these used 61 vCPU-minutes."]}}